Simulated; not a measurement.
{"formula": "ScSe", "space_group": "P6_3/mmc", "property": "band gap", "method": {"name": "HSE06, without phonons or spin–orbit coupling", "program": "dft", "known_error": "In our tests HSE06 closed several narrow gaps, of up to 0.3 eV, and an optical one of 0.75 eV. A zero can also be false where the real crystal has a lower symmetry."}, "notes": ["The calculation keeps the crystal's symmetry, so it could miss a gap that needs orbitals or charges to order, or atoms to pair."], "caution": "The crystal's structure or ground state is in some doubt; see the notes after the results.", "structure": {"cell": {"a": 3.808, "c": 6.577}, "sites": [["Sc", "2a", 0, 0, 0], ["Se", "2c", "1/3", "2/3", 0.25]], "relaxed_in": "r²SCAN", "starting_structure": "a calculated one from the Alexandria database"}, "values": {"band_gap_eV": 0.0}, "ground_state": {"method": "r²SCAN", "program": "dft", "energy_above_hull_meV_per_atom": 26, "band_gap_eV": 0.0, "magnetic_order": "none"}, "notes_on_the_results": {"notes": ["The remaining notes are on the crystal's structure and ground state.", "The crystal lies 26 meV per atom above another structure of this formula, one built by analogy with a form of ScTe, in space group P6_3/mmc too but with its atoms arranged differently."]}, "run_times": {"this_property": ["HSE06 single point with band energies (4 atoms, 196 k-points, bands at 8 k-points): 48 s on 16 vCPUs (AMD EPYC)."]}}